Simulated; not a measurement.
{"formula": "Ba4Sr5", "space_group": "P6_3/mcm", "property": "magnetic ground state among collinear orders", "method": {"name": "r²SCAN", "program": "dft", "known_error": "On metals with no moment on V to Ni or in an f shell in our tests, it told rightly whether a magnet has a net moment or is an antiferromagnet in 4 of 7, gave moments to 7 of 18 that have no magnetic order, and made weak magnets' moments several times too large. Its competing phases and elements may have used any of our builds. Put on one zero, their energies agreed within 0.13 meV per atom in nine of ten, but about one magnetic run in fifty ended in another state."}, "notes": ["The moments are spins alone, and a site's is that within a sphere whose radius is about 0.4 of its atom's shortest bond.", "A label such as Ba1 counts that element's sites, in the structure's order.", "The polarisation is averaged over about 0.1 eV."], "caution": "Some of these results are doubtful; see the notes after them.", "structure": {"cell": {"a": 12.265, "c": 8.404}, "sites": [["Ba", "2b", 0, 0, 0], ["Ba", "6g", 0.3391, 0, 0.25], ["Sr", "4d", "1/3", "2/3", 0], ["Sr", "6g", 0.666, 0, 0.25]], "relaxed_in": "r²SCAN", "starting_structure": "a calculated one from the Alexandria database"}, "values": {"magnetic_order": "ferrimagnetic", "kind_of_order_is_decided_in_this_method": true, "net_moment_μB_per_formula_unit": 0.14, "magnetisation_T": 0.003, "site_moments_μB": {"Ba1": [0.2, -0.2], "Ba2": [0.17, 0.05, -0.1], "Sr1": [0.05, 0.02], "Sr2": [0.07, -0.07, 0.02, -0.02]}, "spin_polarisation_at_fermi_level_percent": 12, "list_of_orders": [{"order": "spins opposed in none of the Ba1–Ba1 pairs at 4.16 Å, all of the Ba1–Ba2 pairs at 4.61 Å and 2/3 of the Ba2–Ba2 pairs at 5.82 Å (0.2 μB on only 1/4 of the Ba)", "energy_meV_per_magnetic_atom": -57}, {"order": "parallel spins on Ba1 and Sr1 (0.2 μB on only 1/4 of the Ba and 0.2 μB on Sr)", "energy_meV_per_magnetic_atom": 0}, {"order": "spins opposed in half of the Ba1–Ba1 pairs at 4.16 Å (0.2 μB on only 1/4 of the Ba)", "energy_meV_per_magnetic_atom": 172}]}, "ground_state": {"method": "r²SCAN", "program": "dft", "energy_above_hull_meV_per_atom": 21}, "notes_on_the_results": {"notes": ["By their coarse meshes of k-points, the list's energies can be several meV off.", "Spins are parallel out to 4.20 Å, and opposed in all of the Ba1–Ba2 pairs at 4.66 Å and in none of the Ba2–Ba2 pairs at 5.76 Å. DFT often gives a metal weak moments that the real one lacks, so this one's may not be real.", "This is the lowest state found from 15 collinear starts. The list's distances and energies, per magnetic atom, are from rougher runs with fewer k-points, on the structure relaxed from parallel spins. The order that ends lowest has none of Ba1–Ba1 at 4.16 Å, all of Ba1–Ba2 at 4.61 Å and none of Ba2–Ba2 at 5.82 Å opposed. With the two compared states relaxed and with the full k-points, this state lies 76 meV per magnetic atom below the state whose large Ba and Sr spins are parallel. The list leaves out the state without moments, which lies at +226. The atoms that count as magnetic here are 3/8 of the Ba.", "In its magnetic order, a distortion strains the crystal by up to 0.5% and shifts atoms by up to 0.04 Å, which is averaged out in the structure that is given."]}}